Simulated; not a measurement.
{"formula": "Ca(BF4)2", "space_group": "C2/c", "property": "effective masses", "method": {"name": "r²SCAN without spin–orbit coupling or phonons, as the bare bands' conductivity masses, averaged over each edge's carriers at 300 K", "program": "The DFT code and BoltzTraP2 26.3.1", "known_error": "We have no test on bands as narrow as its holes', whose masses depend strongly on the functional, and whose real carriers often hop as small polarons, while in our tests the electrons' masses of 12 semiconductors were 8% off HSE06's."}, "notes": ["A carrier's mass is the harmonic mean over directions.", "The distance to the next band is the least at one k-point, among the states within 0.1 eV of the edge.", "A density-of-states mass gives the effective density of states at 300 K, and can lie under the conductivity mass where a band isn't parabolic.", "Coordinates of k are in the reciprocal axes of the conventional cell.", "The remaining notes are on the crystal's structure and ground state.", "The gap of a halide in r²SCAN is typically 25 to 35% too narrow, by our tests."], "caution": "The crystal's structure or ground state is in some doubt; see the notes after the results.", "structure": {"cell": {"a": 11.176, "b": 7.269, "c": 10.229, "beta": 125.52}, "sites": [["Ca", "4e", 0, 0.144, 0.25], ["B", "8f", 0.1959, 0.0769, 0.6029], ["F", "8f", 0.1171, 0.2389, 0.5256], ["F", "8f", 0.145, 0.003, 0.1864], ["F", "8f", 0.1712, 0.0408, 0.981], ["F", "8f", 0.1545, 0.3829, 0.2894]], "relaxed_in": "r²SCAN", "starting_structure": "a calculated one from the Alexandria database"}, "values": {"electron_mass_mₑ": 0.71, "electron_masses_by_direction_mₑ": {"at 3° from c": 0.72, "across that direction": 0.71}, "electron_density_of_states_mass_mₑ": 0.71, "effective_density_of_conduction_states_at_300_K_per_cm3": 1.5e+19, "conduction_bottom_at": "Γ", "distance_to_the_next_conduction_band_eV": 0.53, "hole_mass_mₑ": 29, "hole_masses_by_direction_mₑ": {"at 3° from c": 18, "along b": 42, "at 3° from the normal to the bc plane": 43}, "hole_density_of_states_mass_mₑ": 24, "effective_density_of_valence_states_at_300_K_per_cm3": 3e+21, "valence_top_at": "near k = (0.2, 0.02, 0.09)", "distance_to_the_next_valence_band_eV": 0.0}, "ground_state": {"method": "r²SCAN", "program": "dft", "energy_above_hull_meV_per_atom": 34, "magnetic_order": "none"}, "notes_on_the_results": {"notes": ["The remaining notes are on the crystal's structure and ground state.", "The crystal's relaxation moved far from the starting structure.", "The crystal lies 34 meV per atom above another structure of this formula, in space group Pbca."]}, "run_times": {"this_property": ["r²SCAN single point with band energies, 5 runs (22 atoms, 36 k-points): from 13 s (bands at 55 k-points) to 35 s (bands at 320 k-points) on 16 vCPUs, summing to 1.9 min.", "r²SCAN single point with band energies (22 atoms, 36 k-points, bands at 1 k-point): 10 s on 4 vCPUs (AMD EPYC).", "BoltzTraP2, band interpolation and Boltzmann transport (22 atoms, 13 bands, 316 irreducible k-points): 6 s on 4 vCPUs (Intel Xeon).", "Together these used 31 vCPU-minutes."]}}